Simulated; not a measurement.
{"formula": "Sc4CoRh2Pd", "space_group": "R-3m", "property": "relaxed structure and formation energy", "method": {"name": "r²SCAN", "program": "dft", "known_error": "On magnetic metals in our tests, it missed measured formation enthalpies by 0.08 eV per atom and volumes by 2% on average. Its competing phases and elements may have used any of our builds. Put on one zero, their energies agreed within 0.13 meV per atom in nine of ten, but about one magnetic run in fifty ended in another state."}, "notes": ["A learned potential took the relaxation's first steps, and DFT finished it. No distortion of lower symmetry was looked for, except any that an order of spins or orbitals brings, so the crystal may be unstable against one.", "The hull is built from a list of measured and predicted phases of these elements, in the same method. Most of those were relaxed by a learned potential and then loosely by DFT, which in a few left the potential's cell as it was.", "In our tests the cohesive energies of 22 transition metals missed by 0.4 eV per atom on average, and a compound carries its elements' errors in proportion.", "The states at the Fermi level are averaged over about 0.1 eV.", "A label such as Sc1 counts that element's sites, in the structure's order.", "Our list of phases has no other structure of this formula, so none was compared.", "r²SCAN puts the magnetic metals Cr, Fe and Co too low in energy beside many of their compounds, so one that has been made can seem unstable, most of all where that element is among its competing phases. In our tests, the formation energies of CoSb, Co₂P, Zr₂Co, HfCo₂, FeGe, FeSi and Cr₃Si lay about 0.1 to 0.2 eV per atom above measured ones, but those of Pt's alloys with Cr or Fe (CrPt₃, FePt, FePt₃ and Fe₃Pt) lay about as far below.", "A non-collinear magnetic order, of which none was calculated, may be lower.", "r²SCAN can give a metal moments that are too large, or that the real one lacks, and can choose the wrong order."], "values": {"formation_energy_eV_per_atom": -0.825, "energy_above_hull_meV_per_atom": 30, "cohesive_energy_eV_per_atom": 5.3, "band_gap_eV": 0.0, "states_at_fermi_level_per_eV_per_atom": 0.4, "unenhanced_sommerfeld_coefficient_mJ_per_K2_per_mol_of_atoms": 0.93, "density_g_per_cm3": 6.84, "volume_Å3_per_atom": 16.72, "magnetic_order": "ferromagnetic", "kind_of_order_is_decided_in_this_method": true, "net_moment_μB_per_formula_unit": 1.14, "dimensions_of_bonding": 3, "is_polar": false, "nearest_neighbours_Å": {"Sc–Co": 2.74, "Sc–Rh": 2.74, "Sc–Pd": 2.81}, "neighbours": {"Sc1": "1 Co at 2.74 Å, 4 Rh (3 at 2.77 and 1 at 2.84 Å), 3 Pd at 2.81 Å and 6 Sc (3 at 3.22 and 3 at 3.28 Å)", "Sc2": "4 Rh (1 at 2.74 and 3 at 2.81 Å), 3 Co at 2.77 Å, 1 Pd at 2.84 Å and 6 Sc (3 at 3.17 and 3 at 3.22 Å)", "Co": "8 Sc (2 at 2.74 and 6 at 2.77 Å) and 6 Rh at 3.22 Å", "Rh": "8 Sc at 2.74 to 2.84 Å, 3 Pd at 3.22 Å and 3 Co at 3.22 Å", "Pd": "8 Sc (6 at 2.81 and 2 at 2.84 Å) and 6 Rh at 3.22 Å"}, "lowest_mixture_of_other_formulas": [{"formula": "ScRh", "space_group": "Pm-3m", "share_of_atoms": 0.5, "formation_energy_eV_per_atom": -1.075, "structure_is_from": "the Materials Project"}, {"formula": "Sc2CoPd", "space_group": "P4/mmm", "share_of_atoms": 0.5, "formation_energy_eV_per_atom": -0.637, "structure_is_from": "Alexandria"}], "energy_above_that_mixture_meV_per_atom": 30}, "structure": {"cell": {"a": 4.558, "c": 22.306}, "sites": [["Sc", "6c", 0, 0, 0.1227], ["Sc", "6c", 0, 0, 0.3728], ["Co", "3a", 0, 0, 0], ["Rh", "6c", 0, 0, 0.2499], ["Pd", "3b", 0, 0, 0.5]], "relaxed_in": "r²SCAN", "before_relaxation": {"source": "a calculated one from the Alexandria database", "space_group": "R-3m", "cell": {"a": 4.565, "c": 22.294}, "sites": [["Sc", "6c", 0, 0, 0.1216], ["Sc", "6c", 0, 0, 0.3721], ["Co", "3a", 0, 0, 0], ["Rh", "6c", 0, 0, 0.25], ["Pd", "3b", 0, 0, 0.5]]}}, "notes_on_the_results": {"notes": ["The formation energy is relative to hcp Sc (ferromagnetic in r²SCAN, unlike the real metal; the moments lower that metal by about 40 meV per Sc atom), ferromagnetic fcc Co (lower in r²SCAN than its usual form), fcc Rh and fcc Pd (ferromagnetic in r²SCAN, unlike the real metal; the moments lower that metal by about 10 meV per Pd atom)."]}, "run_times": {"relaxation_and_ground_state": ["The learned potential PET-OMat, first guess at the structure, which DFT may not use (8 atoms): 7 s on 4 vCPUs (Intel Xeon).", "r²SCAN single point, 4 runs: from 6 s (8 atoms, 256 k-points, light settings) to 24 s (8 atoms, 256 k-points, spin-polarised, light settings) on 4 vCPUs (Intel Xeon), summing to 66 s.", "r²SCAN single point, 7 runs (spin-polarised): from 9 s (16 atoms, 128 k-points, light settings) to 7.1 min (32 atoms, 400 k-points) on 16 vCPUs, summing to 10 min.", "r²SCAN relaxation, 3 runs (spin-polarised): from 5 s (8 atoms, 256 k-points, 5 steps) to 2.3 min (16 atoms, 800 k-points, 4 steps) on 16 vCPUs, summing to 3.7 min.", "r²SCAN single point with band energies (8 atoms, 1,600 k-points, bands at 180 k-points, spin-polarised): 57 s on 16 vCPUs (Intel Xeon).", "Together these used 4.1 vCPU-hours."]}}